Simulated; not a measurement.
{"formula": "NaLi3BaB6O12", "space_group": "R-3", "property": "surface energy and band edges", "of": {"face": "(0 1 -1 2)", "termination": "Li (out of LiO), with O at 0.15 Å, O (out of LiO) at 0.71 Å and LiO at 1.15 Å beneath it as cut"}, "method": {"name": "r²SCAN on a slab", "program": "dft"}, "notes": ["The cut isn't flat, but goes round some atoms.", "The cut breaks 7.7 Li–O (1.89 to 2.07 Å), 5.1 B–O (1.47 to 1.50 Å), 2.6 Ba–O (2.91 Å) and 2.6 Na–O (2.29 Å) bonds per nm², for the two new faces together.", "The slab is bare and stoichiometric. A learned potential (PET-OMat) chose its cut and starting positions, from which r²SCAN relaxed it.", "The remaining notes are on the crystal's structure and ground state.", "The gap in r²SCAN is typically 20 to 30% too narrow, by our tests."], "caution": "Some of these results are doubtful; see the notes after them.", "structure": {"cell": {"a": 9.433, "c": 18.661}, "sites": [["Na", "6c", 0, 0, 0.1684], ["Li", "18f", 0.0456, 0.2737, 0.0534], ["Ba", "6c", 0, 0, 0.3512], ["B", "18f", 0.0135, 0.6082, 0.4178], ["B", "18f", 0.0229, 0.4949, 0.1617], ["O", "18f", 0.0154, 0.5135, 0.3647], ["O", "18f", 0.0198, 0.7958, 0.5371], ["O", "18f", 0.0368, 0.7976, 0.1193], ["O", "18f", 0.0785, 0.4913, 0.8952]], "relaxed_in": "r²SCAN", "starting_structure": "a calculated one from the Materials Project", "slab": {"atoms": 92, "thickness_A": 12.3, "surface_cell": {"a": 8.27, "b": 9.43, "gamma": 90.0}}}, "values": {"surface_energy_J_per_m2": null, "ionisation_energy_eV": null, "electron_affinity_eV": null}, "ground_state": {"method": "r²SCAN", "program": "dft", "energy_above_hull_meV_per_atom": 0, "magnetic_order": "none"}, "notes_on_the_results": {"notes": ["More than 3.5 Å below the face, neighbouring atoms move 0.5 Å against each other as the slab relaxes, so it may no longer be a piece of this crystal. So its figures are unreliable, and none is given as a value."], "on_the_method": {"known_error": "None applies, since it gives no value."}}, "run_times": {"this_property": ["The learned potential PET-OMat, first guess at the structure, which DFT may not use (46 atoms): 11 s on 4 vCPUs (Intel Xeon).", "The learned potential PET-OMat, screening and relaxations of candidate slabs, 4 runs: from 5.5 min (at most 128 atoms, 1 face) to 36 min (at most 200 atoms, 10 faces) on 16 vCPUs (AMD EPYC), summing to 57 min.", "r²SCAN relaxation in a fixed cell, 7 runs (4 k-points, cell with vacuum): from 21 s (92 atoms, 6 steps) to 52 s (138 atoms, 7 steps) on 16 vCPUs (AMD EPYC), summing to 4.5 min.", "r²SCAN single point, 13 runs: from 10 s (46 atoms, 36 k-points) to 47 s (138 atoms, 9 k-points, cell with vacuum) on 16 vCPUs, summing to 5.3 min.", "r²SCAN single point with band energies, 3 runs (138 atoms, 9 k-points, cell with vacuum): from 56 s (bands at 6 k-points) to 1.9 min (bands at 20 k-points) on 16 vCPUs (AMD EPYC), summing to 4.3 min.", "r²SCAN single point with band energies, 2 runs (46 atoms, bands at 1 k-point): 12 s (16 k-points) and 13 s (3×3×3 k-mesh) on 4 vCPUs (AMD EPYC).", "HSE06 single point, 4 runs: from 21 s (46 atoms, 16 k-points) to 91 s (92 atoms, 4 k-points, cell with vacuum) on 16 vCPUs, summing to 4.2 min.", "Together these used 20 vCPU-hours.", "These runs were for 4 cuts of its faces together."]}}